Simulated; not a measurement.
{"formula": "PbTiO3", "space_group": "P4mm", "property": "point defect", "of": {"defect": "Al on Ti's site"}, "method": {"name": "HSE06 supercell at one k-point, with the atoms relaxed from where r²SCAN left them after a search in PBEsol, and corrected for its size, with r²SCAN's changes of energy in a larger supercell of 125 atoms", "program": "VASP 6.6.1, with our DFT code for the band gap and the permittivities, and pydefect 0.10.1 for the correction", "known_error": "Only two deep acceptors' levels were checked, which were 0.06 and 0.13 eV deeper than measured; those tests had no larger supercell and no relaxation in the hybrid."}, "notes": ["Charges from +1 to −1 were calculated, in a supercell of 60 atoms whose images lie 9.7 Å apart. There, at one mean-value k-point, away from Γ, VASP relaxed ten defect structures with PBEsol, and then, with r²SCAN, the best at each charge that the defect held. A relaxation stops, often at its first step in the second functional, once it is predicted to gain under 4 meV more in the first or 8 meV in the second, and that gain is counted. One that runs out of steps may have up to 50 meV left. The size correction (after Kumagai and Oba) uses a static permittivity of 17 to 52 by axis.", "This Al has no valence electron left to give once the defect's charge is −1, so at +1 the further holes are on the host's atoms, some of which may have formed a new bond. Only the nearest neighbours are listed, so longer bonds may be left out.", "In such a compound of Pb and Ti, HSE06's gap may be too wide as well as too narrow, and the levels' depths err with it.", "The remaining notes are on the crystal's structure and ground state.", "The gap in r²SCAN is typically 20 to 30% too narrow, by our tests."], "caution": "Some of these results are doubtful; see the notes after them.", "values": {"host_band_gap_eV": 3.12, "stable_charges": null, "transition_levels": [{"charges": "+1/-1", "above_valence_band_eV": null, "below_conduction_band_eV": null}]}, "structure": {"cell": {"a": 3.842, "c": 4.486}, "sites": [["Pb", "1a", 0, 0, 0], ["Ti", "1b", 0.5, 0.5, 0.4515], ["O", "1b", 0.5, 0.5, 0.8397], ["O", "2c", 0.5, 0, 0.3486]], "relaxed_in": "r²SCAN", "starting_structure": "a measured one from the Crystallography Open Database"}, "ground_state": {"method": "r²SCAN", "program": "our DFT code", "energy_above_hull_meV_per_atom": 0, "magnetic_order": "none"}, "notes_on_the_results": {"notes": ["VASP then relaxed the perfect cell and four of the defect's structures in HSE06, on the same lattice. The perfect cell's atoms moved by up to 0.03 Å, which gained 0.11 eV, and the defect's structures were given the same moves beforehand. The valence-band top is the perfect cell's highest level, moved by r²SCAN's step from its k-point to the true top. The gap of 3.12 eV is HSE06's by our DFT code on r²SCAN's structure, plus the 0.06 eV by which relaxing widened it at the cell's k-point. These values leave out spin–orbit coupling, which narrows the ground state's gap by 0.02 eV.", "The study in r²SCAN has these doubts. At a charge of +1, but for the move of the valence-band top to HSE06's, holes are bound hardly more deeply than in the perfect crystal, if at all, and may lie on the host. So that charge isn't counted. Whether a charge more positive than −1 is stable isn't known, since that turns on an energy that this method can't give. The hybrid started only from its structures, so a level beside a charge of +1 isn't settled here either.", "With r²SCAN, VASP also relaxed the states that are stable or nearly so in a larger supercell, of 125 atoms whose images lie 12.4 Å apart, and corrected them likewise. That changed their energies by −0.11 eV at +1, −0.05 eV at 0 and −0.01 eV at −1. HSE06 wasn't run in that cell, and its energies at those charges are given the same changes.", "As the Fermi level rises through the gap, the defect's charge seems to go from +1 to −1. (+1/−1) isn't settled, and came out 0.15 eV above the valence-band top and 2.97 eV below the conduction-band bottom. It takes more than one electron at once (negative U), and there the charge 0 lies 0.14 eV higher by a hydrogen-like estimate.", "Counting from the valence-band top, the study from r²SCAN's energies, in HSE06's gap of 3.06 eV on r²SCAN's structure, has (+1/−1) at 0.15 eV. Not all of that study's levels are settled.", "At a charge of −1, it has 5 O at 1.77 to 1.94 Å, where Ti had 5 O at 1.71 to 1.98 Å. At a charge of +1, it has 5 O at 1.83 to 1.98 Å, where Ti had 5 O at 1.71 to 1.98 Å.", "The defect's own relaxation in HSE06 gained 0.06 eV at +1, 0.06 eV at 0 and 0.01 eV at −1.", "The remaining notes are on the crystal's structure and ground state.", "Its cell's c ends 8% longer than in the measured structure from which it began, which is beyond the usual error."]}, "run_times": {"this_property": ["Our DFT code, r²SCAN single point, 2 runs (5 atoms): 3 s (150 k-points) and 5 s (588 k-points) on 4 vCPUs (AMD EPYC).", "Our DFT code, HSE06 single point with band energies (5 atoms, 180 k-points, bands at 2 k-points): 19 s on 16 vCPUs (AMD EPYC).", "Our DFT code, r²SCAN single point with band energies (5 atoms, 256 k-points, bands at 4 k-points): 7 s on 4 vCPUs (Intel Xeon).", "Our DFT code, r²SCAN DFPT Γ-point phonons, permittivity and Born charges with their ground state (5 atoms, 150 k-points, further k-points of its own for the field's response): 19 s on 4 vCPUs (Intel Xeon 6975P-C).", "pydefect, finite-size charge corrections, 21 runs: 2 to 4 s each on 4 vCPUs, summing to 49 s.", "Its runs, timed or not, include those on the perfect crystal, and the semilocal search for the defect's structures."]}}